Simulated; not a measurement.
{"formula": "NaTl2ScI6", "space_group": "R3", "property": "orbital make-up of the electronic states", "method": {"name": "r²SCAN+rVV10, with Löwdin's projections of the states", "program": "our DFT code", "known_error": "In our tests on 61 crystals, our DFT code and VASP agreed within 0.05 eV on a centre and 1 point on a share nine times in ten, but another choice of orbitals often changes a share by 10 to 60% of itself, and typically moves a centre by 0.1 eV, or by 0.3 for an early metal's d and 0.7 for a metal's p."}, "notes": ["Our DFT code projects the states on free atoms' orbitals, made orthogonal by Löwdin's method, and our own script averages over energy, so counts and shares are approximate.", "A shell's centre is the mean energy of the middle 80% of its filled states, over all its element's atoms, and its marks are the means around their 10% and 90% points. Its count includes its share of the bonds, so a formally empty shell has one too.", "Energies are from the valence-band top, and states are counted down to −17 eV. A shell may have gaps between its marks, so its centre is a mean and needn't be a level. Weight in a distant band can pull a mark far out, and the centre too.", "The shares of the highest filled and the lowest empty state are means over any states that are degenerate with them. Those within 0.3 eV can differ, since a flatter band nearby can outweigh that state.", "The rest of the states lies in shells that aren't named, such as most elements' outer s, or in no orbital, as between the atoms. Most metals' empty p shells aren't projected on, so their neighbours' counts and shares take in part of that weight.", "The d shell of Sc is wide enough to take in part of the neighbours' states, so its weight in the filled states can be too high.", "These states are calculated without spin–orbit coupling, which would split I 5p and Tl 6p.", "The remaining notes are on the crystal's structure and ground state.", "The gap of a halide in r²SCAN+rVV10 is typically 25 to 35% too narrow, by our tests.", "With spin–orbit coupling a gap in r²SCAN+rVV10 is usually too narrow, so it needn't be nearer the real one than the gap without."], "values": {"filled_shells": {"Tl 6s": {"electrons_per_atom": 2.0, "centre_eV": -3.95, "lower_mark_eV": -4.7, "upper_mark_eV": -0.5}, "Tl 6p": {"electrons_per_atom": 0.9, "centre_eV": null, "lower_mark_eV": null, "upper_mark_eV": -0.8}, "Sc 3d": {"electrons_per_atom": 1.6, "centre_eV": null, "lower_mark_eV": null, "upper_mark_eV": -1.0}, "I 5p": {"electrons_per_atom": 5.4, "centre_eV": -1.5, "lower_mark_eV": -2.9, "upper_mark_eV": -0.4}}, "shares_within_0.3_eV_of_the_valence_band_top_percent": {"I 5p": 85, "Tl 6s": 12, "Sc 3d": 1, "Tl 6p": 1, "the rest": 1}, "shares_within_0.3_eV_of_the_conduction_band_bottom_percent": {"Sc 3d": 85, "I 5p": 8, "Tl 6p": 4, "the rest": 3}, "shares_of_the_highest_filled_state_percent": {"I 5p": 89, "Tl 6s": 9, "the rest": 1}, "shares_of_the_lowest_empty_state_percent": {"Sc 3d": 88, "Tl 6p": 6, "I 5p": 3, "the rest": 3}}, "structure": {"cell": {"a": 8.276, "c": 19.822}, "sites": [["Na", "3a", 0, 0, 0], ["Tl", "3a", 0, 0, 0.2145], ["Tl", "3a", 0, 0, 0.7256], ["Sc", "3a", 0, 0, 0.5043], ["I", "9b", 0.0256, 0.6074, 0.2563], ["I", "9b", 0.0877, 0.3493, 0.09]], "relaxed_in": "r²SCAN+rVV10", "starting_structure": "a calculated one from the Alexandria database"}, "ground_state": {"method": "r²SCAN+rVV10", "program": "our DFT code", "energy_above_hull_meV_per_atom": 36, "magnetic_order": "none"}, "notes_on_the_results": {"notes": ["Part of Tl 6p lies far down, among the s bands, which pull its lower mark down to −11.8 eV, and can pull its centre too, which comes out at −3.23 eV, so neither is given as a value.", "Part of Sc 3d lies far down, among the s bands, which pull its lower mark down to −6.8 eV, and can pull its centre too, which comes out at −1.97 eV, so neither is given as a value."]}, "run_times": {"this_property": ["Our DFT code, r²SCAN+rVV10 single point with density of states (10 atoms, 4×4×4 k-mesh, 9×9×9 k-mesh for the density of states): 62 s on 16 vCPUs (Intel Xeon)."]}}